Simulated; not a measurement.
{"film": "amorphous In–Ga–Zn oxide (In:Ga:Zn = 1:4:1)", "defect": "an added water molecule", "series": "Water molecules in amorphous In–Ga–Zn oxide (In:Ga:Zn = 1:4:1), from site to site", "method": "Plane-wave PAW DFT in our DFT code, at the one k-point (¼, ¼, ¼) and at the film's own fixed lattice. r²SCAN found the structures, with the middle of a smooth cutoff at 330 eV in the searches and then at 540 eV. HSE06, DD-PBE0 and HISS are single points at those structures, at 510 eV. DD-PBE0 has 1/ε∞ = 0.294 of exact exchange, by the film's calculated ε∞, and HISS is a double range-separated hybrid. An even number of electrons was relaxed without spin, and then tested for a lower magnetic state in r²SCAN, but not in the hybrids. \"HSE06, relaxed\" is no single point, but has each structure converged again in HSE06. At each charge DFT relaxed starting structures about the site. Where a first round of those gave a form of the wanted sort, with an even number of electrons, a learned potential proposed more. The lowest form of that sort was taken, which needn't be the lowest in the cell. Where hops were searched, it then settled, step by step, into any lower minimum that it reaches with its charge kept, either over less than 0.2 eV or, if that minimum is no hop away, by a way no higher than its lowest hop. The film wasn't annealed about it. Only the neutral molecule was searched, whole or split into two hydroxyls. For those, each H in turn was also tried on every O within 6 Å of the chosen one, so they needn't be neighbours. The first starts lay within about 3.5 Å of the chosen O, and were followed wherever they relaxed to. No dispersion correction was added, which would lower a molecule's energy in the film. Its turning and rattling are treated as harmonic vibrations, which is crude in a wide void. A formation energy counts from the free molecule at rest. The edges are from a 2×2×2 mesh through Γ. Electrons that spread over more than a quarter of the atoms are the band's, and give no value. Atoms' charges and spins, lengths and harmonic wavenumbers are r²SCAN's, the last with all but the defect's own atoms held. A free energy adds the ideal gases, those atoms' modes and an O₂'s spin states, less the chosen O's three modes for each O of the film that those atoms include or replace, and no other change in the film's vibrations or edges. To see whether the glass itself had relaxed, each of r²SCAN's forms was undone and relaxed, which can miss a gain. A form one hop away wasn't, and may include one. It's the end of a hop that was recorded, and others may end lower. In, Ga and Zn count as bonded to O, F or N within 2.65, 2.35 and 2.5 Å, and to Cl within 0.35 more. Two anions are bonded within 2.1 Å, or 2.3 with Cl. A metal's count of O leaves out an added O₂. Its bond to O is broken or made if it passes that length by 0.15 Å on both sides. Coordinates are in Å from the middle of the defect's anions, or from the O that has most of a lone hole, as are a form's distances to the chosen site and to other forms. The film's change leaves out any atom that is added or taken out, with its bonds.", "film's_making": "The film is modelled by 8 cubic, periodic and stoichiometric cells of 174 atoms, with no surface and no hydrogen of their own. A learned potential cooled each from a melt, at 10 K/ps from 1,900 to 700 K, at no pressure. r²SCAN relaxed the cells to zero pressure, though a cube keeps a shear stress of about 1 GPa, and aged them: it put a vacancy (neutral, and +2) or a proton at each O, or a hydride beside each metal atom, relaxed, undid that and relaxed again, and kept any form that was over 0.04 eV lower with no O–O or metal–metal bond. A wider search can still find lower ones. A sputtered or ALD film isn't made so, and its structure may differ.", "known_errors": "At 30 sites of ten such defects in three compositions, r²SCAN's search was repeated with up to twice the starts and other random shakes. Of their 55 forms, 51 kept their energy within 0.05 eV. The other four differed by 0.3 to 0.5 eV (20 to 35% of r²SCAN's mean gap), two each way, so a search can miss a lower form. In cells four times as large, relaxed again in r²SCAN at the lower cutoff and with no new search, 55 formation energies moved by 0.13 eV, and 39 levels by 0.12 (root mean squares; both about 9% of that gap). Those of charged added O, of two holes and of two trapped electrons moved by up to 0.5. At the same structures, 16 r²SCAN levels differed in VASP by 0.04 eV, and 47 formation energies by 0.08 (root mean squares; 3 and 6% of that gap).", "lab_check": "No energy or level of this defect in an amorphous film was compared with a measurement, so those and their trends with composition are unchecked. In crystals, the enthalpies of making Zn(OH)₂, GaOOH and In(OH)₃ from their metals' oxides and water vapour were compared with measured ones, at 298 K and with r²SCAN's harmonic modes. HSE06's were 20% off (0.14 eV for each H₂O; a root mean square), within our bar of 0.2 eV, DD-PBE0's 19%, HISS's 18% and r²SCAN's 6%. HSE06's changes between metals were off by 97% of the measured changes (0.2 eV), which misses our bar of 50%, mostly as it binds GaOOH's water too weakly. The other hybrids' were about as far off, and r²SCAN's by 25%.", "cell": {"atoms": "In12 Ga48 Zn12 O102", "side_Å": 12.8, "film's_density_g/cm³": 5.53}, "site": "cell 8, site 129, an O that was chosen beside its cell's widest void", "cell's_gap_eV": {"r²SCAN": 1.56, "HSE06": 2.76, "DD-PBE0": 3.91, "HISS": 3.7, "HSE06, relaxed": 2.81}, "charges": [{"charge": "0", "starting_structures": "180", "it_is": "two hydroxyls", "its_anions": [{"atom": "O", "its_metals_(and_how_many_O_each_has)": "Ga at 1.84 Å (4 O), Zn at 2.09 Å (5 O)", "Bader_charge_e": -1.28}, {"atom": "O", "its_metals_(and_how_many_O_each_has)": "In at 2.21 Å (6 O), In at 2.26 Å (5 O), In at 2.44 Å (6 O)", "Bader_charge_e": -1.3}], "hydrogen": [{"nearest_O_Å": 0.986, "next_O_Å": 1.78, "between_those_O_Å": 2.67, "nearest_O's_metals": "In at 2.21 Å (6 O), In at 2.26 Å (5 O), In at 2.44 Å (6 O)", "other_H_Å": 8.27, "Bader_charge_e": 0.61}, {"nearest_O_Å": 0.979, "next_O_Å": 2.04, "between_those_O_Å": 3.01, "nearest_O's_metals": "Ga at 1.84 Å (4 O), Zn at 2.09 Å (5 O)", "other_H_Å": 8.27, "Bader_charge_e": 0.61}], "from_the_chosen_site_Å": 2.07, "film's_change": {"furthest_move": "O by 0.70 Å", "move_over_0.5_Å": "3 O and 1 Ga", "bonds_broken": "2 In–O and 1 Ga–O", "bonds_made": "1 Ga–O and 1 Zn–O"}, "atoms_within_3.5_Å_xyz": "O 0.02 -0.19 1.02; Ga 0.10 0.77 -1.88; Ga -1.69 -0.83 0.78; O -0.04 2.12 -0.60; O -0.39 -1.06 -2.07; In 0.15 1.91 1.53; O -2.51 -0.23 -0.75; In 1.31 -1.41 2.07; O 2.75 1.01 0.29; O 1.87 0.76 -2.20; O -1.90 -2.65 0.53; O 2.21 -2.27 -1.02; O -2.21 2.28 1.02; Ga 0.75 -2.52 -2.12; O -2.59 -0.34 2.28", "its_own_atoms'_wavenumbers_cm⁻¹": [3487, 3306, 1128, 984, 940, 658, 579, 432, 353, 275, 270, 190], "formation_energy_eV": {"r²SCAN": -1.25, "HSE06": -0.93, "DD-PBE0": -1.0, "HISS": -1.14, "HSE06, relaxed": -0.92}, "to_add_for_a_free_energy_eV": {"against": "0.01 bar of H₂O", "100 °C": 0.84}, "lowest_form_of_the_other_sort": {"it_is": "a whole molecule", "its_anions": [{"atom": "O", "its_metals_(and_how_many_O_each_has)": "Ga at 2.06 Å (6 O)", "Bader_charge_e": -1.31}], "hydrogen": [{"nearest_O_Å": 1.008, "next_O_Å": 1.54, "between_those_O_Å": 2.55, "nearest_O's_metals": "Ga at 2.06 Å (6 O)", "other_H_Å": 1.628, "Bader_charge_e": 0.64}, {"nearest_O_Å": 0.996, "next_O_Å": 1.62, "between_those_O_Å": 2.59, "nearest_O's_metals": "Ga at 2.06 Å (6 O)", "other_H_Å": 1.628, "Bader_charge_e": 0.63}], "from_the_chosen_site_Å": 2.48, "film's_change": {"furthest_move": "O by 0.41 Å", "bonds_made": "1 Zn–O"}, "atoms_within_3.5_Å_xyz": "O 0.00 0.00 0.00; H -0.64 0.43 -0.63; H 0.55 0.72 0.44; Ga 1.35 -1.39 -0.71; O 1.34 1.83 1.17; O -1.75 0.70 -1.79; O 1.04 -2.32 0.93; O -2.17 -1.62 0.21; In -0.93 -1.71 1.96; O 2.76 -0.22 -0.18; O -0.69 0.24 2.85; O 0.07 -2.43 -1.67; O 1.65 -0.44 -2.44; Ga -2.92 -0.12 -0.57; In 0.10 0.86 -3.05; O 0.68 2.50 -1.84; Ga 0.79 3.09 -0.11; Ga 0.81 1.30 2.94; Ga -1.62 -2.79 -1.14; O -3.14 1.21 0.67; Ga 3.13 0.97 1.12", "its_own_atoms'_wavenumbers_cm⁻¹": [3055, 2836, 1655, 1050, 998, 871, 371, 345, 259], "formation_energy_eV": {"r²SCAN": -0.4, "HSE06": -0.02, "DD-PBE0": -0.04, "HISS": -0.04, "HSE06, relaxed": -0.01}, "to_add_for_a_free_energy_eV": {"against": "0.01 bar of H₂O", "100 °C": 0.87}}}], "two_hydroxyls_over_the_whole_molecule_eV": {"r²SCAN": -0.85, "HSE06": -0.91, "DD-PBE0": -0.96, "HISS": -1.1, "HSE06, relaxed": -0.91}, "note_on_the_runs": "A run of rough relaxations has up to four, with the time of all and the steps of the longest.", "run_times": ["rough r²SCAN relaxations of a search, in our DFT code, 48 runs (174 to 177 atoms): 216 to 3,146 s each on 4 vCPUs (AMD EPYC, Intel Xeon).", "relaxations with a learned potential, and not DFT (177 atoms): 5 s on one shared H100.", "r²SCAN relaxation and single point, in our DFT code, 3 runs (174 to 177 atoms): 142 to 549 s each on 8 vCPUs (AMD EPYC, Intel Xeon).", "single points in HSE06, DD-PBE0, HISS, with the search for lower states, in our DFT code, 3 runs (174 to 177 atoms): 39 to 66 s each on one H100.", "HSE06 relaxation and single point, in our DFT code, 3 runs (174 to 177 atoms): 22 to 25 s each on one H100.", "r²SCAN force constants by finite differences, in our DFT code, 3 runs (174 to 177 atoms): 200 to 980 s each on 8 vCPUs (AMD EPYC).", "the molecule H₂O in each method, with its modes, in our DFT code (3 atoms): 141 s on 8 vCPUs (AMD EPYC).", "rough r²SCAN relaxations of a search, in our DFT code (174 atoms): 40 s on 8 vCPUs (AMD EPYC).", "single points in r²SCAN, HSE06, DD-PBE0, HISS, with the search for lower states, in our DFT code (174 atoms): 137 s on one H100.", "single points in HSE06, with the search for lower states, in our DFT code (174 atoms): 43 s on one H100."]}